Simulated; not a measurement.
{"formula": "Cr3SBr4Cl3", "space_group": "P3m1", "property": "Bader charges", "method": {"name": "r²SCAN+U+rVV10 (U = 1 eV on Cr), with Bader's analysis of the density", "program": "our DFT code", "known_error": "In our tests on over 100 crystals, our DFT code's and VASP's mean charges of an element differed by 0.01 e in the median, and by about 0.3 e at most, in perchlorates, where our DFT code's match a calculation with all the electrons."}, "notes": ["A Bader charge is not an oxidation state: in a salt it's usually smaller, and in an alloy it also counts how the atoms share the space.", "Our own script averages the atoms' charges, and gives any maximum of the density on a bond between two like atoms of a non-metal or metalloid to those atoms.", "The remaining notes are on the crystal's structure and ground state.", "In our tests on five chlorides and bromides, the gap in r²SCAN with a U was up to 1.5 eV too narrow.", "r²SCAN+U+rVV10 can choose the wrong magnetic order, or give one to a crystal that really has none."], "values": {"mean_charges_e": {"Cr": 1.51, "S": -0.78, "Br": -0.49, "Cl": -0.6}, "mean_basin_volumes_Å3": {"Cr": 9.8, "S": 26.5, "Br": 29.9, "Cl": 27.3}}, "structure": {"cell": {"a": 7.103, "c": 5.898}, "sites": [["Cr", "3d", 0.1639, 0.8361, 0], ["S", "1a", 0, 0, 0.2093], ["Br", "1b", "1/3", "2/3", 0.7366], ["Br", "3d", 0.8355, 0.1645, 0.7511], ["Cl", "3d", 0.4916, 0.5084, 0.2153]], "relaxed_in": "r²SCAN+U+rVV10 (U = 1 eV on Cr)", "starting_structure": "a calculated one, made by putting other elements into a structure from the Materials Project or the Crystallography Open Database and relaxing it with the learned potential PET-OMat"}, "ground_state": {"method": "r²SCAN+U+rVV10", "program": "our DFT code", "energy_above_hull_meV_per_atom": 30, "magnetic_order": "ferromagnetic"}, "run_times": {"this_property": ["Our DFT code, r²SCAN+U+rVV10 single point with Bader charges (11 atoms, 216 k-points, spin-polarised): 34 s on 16 vCPUs (Intel Xeon)."]}}